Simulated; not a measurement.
{"formula": "Mg3AuGa3", "space_group": "C2/m", "property": "Mössbauer parameters", "of": {"nucleus": "197Au"}, "method": {"name": "r²SCAN", "program": "dft", "known_error": "Those of linear gold(I) were 11 to 38% too small, and those of square-planar gold(III) up to 1.9 mm/s off, most of all where the measured one is near zero."}, "notes": ["Spin–orbit coupling is left out, which can move the gradients at and beside Au. In our tests it moved some heavy elements' by next to nothing, and Bi's in Bi₂Se₃ by over half.", "The line was fitted to shifts from −1.47 to +2.45 mm/s, so one outside that range may be further off."], "values": {"sites": {"Au": {"isomer_shift_mm_per_s": null, "quadrupole_splitting_mm_per_s": -2.19, "Vzz_1e21_V_per_m2": -19.0, "asymmetry": 0.72, "Vzz_axis": "towards a neighbouring Ga"}}}, "structure": {"cell": {"a": 9.852, "b": 3.69, "c": 15.073, "beta": 105}, "sites": [["Mg", "4i", -0.0016, 0, 0.3594], ["Mg", "4i", 0.1195, 0, 0.9266], ["Mg", "4i", 0.2374, 0, 0.2244], ["Au", "4i", 0.2803, 0, 0.634], ["Ga", "4i", 0.3611, 0, 0.4761], ["Ga", "4i", 0.3951, 0, 0.9275], ["Ga", "4i", 0.4892, 0, 0.7845]], "relaxed_in": "r²SCAN", "starting_structure": "a calculated one from the Alexandria database"}, "ground_state": {"method": "r²SCAN", "program": "dft", "energy_above_hull_meV_per_atom": 19, "magnetic_order": "none"}, "notes_on_the_results": {"notes": ["The parameters are for atoms at rest. Velocities are for the γ ray of 77.3 keV. The splitting has the sign of eQVzz, for the ground level's tabulated quadrupole moment Q of +547 mb (Stone, IAEA, INDC(NDS)-0833, 2021).", "At Au the isomer shift comes out as +4.74 mm/s.", "By Löwdin's projections in the DFT code, Au's d orbitals hold 9.66 electrons, and dxy + dx²−y² − (dxz + dyz)/2 − dz² is +0.06, with z along the axis of Vzz. These counts move charge from anions to cations, so they compare only between sites with like neighbours, and to about 0.03 electron. A positive imbalance makes Vzz more positive, but uneven p orbitals, which aren't counted, often outweigh it.", "The isomer shift is against a source in Pt, from the density at the nucleus by a straight line that is fitted to the measured shifts of 12 sites. It misses those by nearly a fifth of their range, so the shift isn't given as a value."]}, "run_times": {"this_property": ["r²SCAN single point with electric field gradients (14 atoms, 864 k-points): 39 s on 16 vCPUs (Intel Xeon).", "r²SCAN single point with electric field gradients on a coarser k-mesh as a check (14 atoms, 405 k-points): 59 s on 4 vCPUs (Intel Xeon).", "r²SCAN single point (14 atoms, 405 k-points): 24 s on 16 vCPUs (AMD EPYC).", "Together these used 21 vCPU-minutes."]}}